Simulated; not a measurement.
{"formula": "Li2BeCl4", "space_group": "I-42m", "property": "spin–orbit splittings at the band edges", "method": {"name": "r²SCAN with spin–orbit coupling", "program": "dft", "known_error": "In our tests on 11 semiconductors with no atom heavier than tellurium, r²SCAN's split-off energies were typically 5% under the measured ones (in Carrier and Wei, arXiv:cond-mat/0403409), while its gaps are usually too narrow, and its spin splittings have had only one test against measurement (Sakano et al., arXiv:1205.3005)."}, "notes": ["The bands, and so the gap, were made self-consistent with spin–orbit coupling, with no atom moved.", "Coordinates of k are in the reciprocal axes of the conventional cell.", "The remaining notes are on the crystal's structure and ground state.", "The gap of a halide in r²SCAN is typically 25 to 35% too narrow, by our tests."], "caution": "The crystal's structure or ground state is in some doubt; see the notes after the results.", "structure": {"cell": {"a": 5.647, "c": 9.513}, "sites": [["Li", "4d", 0, 0.5, 0.25], ["Be", "2a", 0, 0, 0], ["Cl", "8i", 0.2118, 0.2118, 0.1184]], "relaxed_in": "r²SCAN", "starting_structure": "a calculated one from the Open Quantum Materials Database"}, "values": {"r²SCAN_gap_without_the_coupling_eV": 6.93, "r²SCAN_gap_with_the_coupling_eV": 6.93, "valence_top_at": "near k = (0.57, 0, 0)", "conduction_bottom_at": "Γ", "valence_spin_splitting_meV": 7, "conduction_spin_splitting_meV": 0, "conduction_spin_splitting_coefficient_α_eV_Å": "under 0.05"}, "ground_state": {"method": "r²SCAN", "program": "dft", "energy_above_hull_meV_per_atom": 6, "magnetic_order": "none"}, "notes_on_the_results": {"notes": ["Without the coupling, neither edge is a threefold level that lies clear of the other bands, so no split-off energy is given.", "Spins at the valence edge: the band's two branches lie 6.7 meV apart. The edge is a valley away from the k-points at which time reversal makes them meet, so it has no linear coefficient.", "Spins at the conduction edge: the band's two branches lie within 1 meV of each other. Near Γ they have no splitting that is linear in k, or one with a coefficient under 0.05 eV Å.", "The remaining notes are on the crystal's structure and ground state.", "The crystal lies 6 meV per atom above another structure of this formula, one from the Materials Project in space group Pnma."]}, "run_times": {"this_property": ["r²SCAN+SOC single point with band energies (7 atoms, 75 k-points, with a search for the band edges over many further k-points): 22 s on 16 vCPUs (Intel Xeon)."]}}